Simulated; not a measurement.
{"formula": "NH4CuPO4·H2O", "space_group": "Pmn2_1", "property": "Bader charges", "method": {"name": "r²SCAN+U+rVV10 (U = 3 eV on Cu), with Bader's analysis of the density", "program": "our DFT code", "known_error": "In our tests on over 100 crystals, our DFT code's and VASP's mean charges of an element differed by 0.01 e in the median, and by about 0.3 e at most, in perchlorates, where our DFT code's match a calculation with all the electrons."}, "notes": ["Sites are numbered by element in the order of the structure's list, and are given only where an element's atoms differ by 0.05 e or more.", "A Bader charge is not an oxidation state: in a salt it's usually smaller, and in an alloy it also counts how the atoms share the space.", "Our own script averages the atoms' charges, and gives any maximum of the density on a bond between two like atoms of a non-metal or metalloid to those atoms.", "The remaining notes are on the crystal's structure and ground state.", "A real form can lie above another if it is made at high pressure or temperature. DFT can also misrank two forms, as r²SCAN puts rutile above anatase, and hcp Co above bcc.", "In our tests on ten oxides and oxychlorides of divalent Cu, the gap in r²SCAN with a U missed measured ones by 0.4 eV on average, and was from 1.0 too narrow to 0.4 too wide.", "r²SCAN+U+rVV10 can choose the wrong magnetic order, or give one to a crystal that really has none."], "caution": "The crystal's structure or ground state is in some doubt; see the notes after the results.", "values": {"mean_charges_e": {"N": -1.22, "H": 0.55, "Cu": 1.34, "P": 3.86, "O": -1.46}, "charges_of_unlike_sites_e": {"H1": 0.53, "H2": 0.53, "H3": 0.64, "H4": 0.49, "O1": -1.23, "O2": -1.5, "O3": -1.54, "O4": -1.51}, "mean_basin_volumes_Å3": {"N": 16.7, "H": 2.2, "Cu": 8.9, "P": 2.8, "O": 14.7}}, "structure": {"cell": {"a": 5.685, "b": 8.668, "c": 4.694}, "sites": [["N", "2a", 0, 0.033, 0], ["H", "2a", 0, 0.9646, 0.1843], ["H", "2a", 0, 0.9636, 0.8182], ["H", "4b", 0.1372, 0.3242, 0.4753], ["H", "4b", 0.1487, 0.1002, 0.9981], ["Cu", "2a", 0, 0.4742, 0.9054], ["P", "2a", 0, 0.6932, 0.4606], ["O", "2a", 0, 0.311, 0.6], ["O", "2a", 0, 0.656, 0.1412], ["O", "2a", 0, 0.8699, 0.4938], ["O", "4b", 0.2192, 0.6242, 0.6108]], "relaxed_in": "r²SCAN+U+rVV10 (U = 3 eV on Cu)", "starting_structure": "a measured one from the Crystallography Open Database"}, "ground_state": {"method": "r²SCAN+U+rVV10", "program": "our DFT code", "energy_above_hull_meV_per_atom": 16, "magnetic_order": "ferromagnetic", "kind_of_order_is_decided_in_this_method": false}, "notes_on_the_results": {"notes": ["The remaining notes are on the crystal's structure and ground state.", "The crystal lies 16 meV per atom above another structure of this formula, one from the Materials Project in space group P2_1/c.", "The lowest calculated mixture of competing phases rests on the fitted energy of Cu, with which that metal's compounds are usually off by 0.1 eV for each of its atoms, and seldom by over 0.3. Alloys and other metal-rich compounds of Cu are left out in r²SCAN+U+rVV10, and one of them might lower the mixture.", "The magnetic order is undecided, since the lowest states are too close to rank with confidence."]}, "run_times": {"this_property": ["Our DFT code, r²SCAN+U+rVV10 single point with Bader charges (28 atoms, 200 k-points, spin-polarised): 62 s on 16 vCPUs (AMD EPYC)."]}}